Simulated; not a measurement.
{"formula": "CsNdHgSe3", "space_group": "Cmcm", "property": "Bader charges", "method": {"name": "r²SCAN+rVV10, with Bader's analysis of the density", "program": "our DFT code", "known_error": "In our tests on ten compounds of lanthanides with 4f in the core, our DFT code's charge on the lanthanide was 0.03 to 0.08 e higher than VASP's, and no other element's differed by more."}, "notes": ["Sites are numbered by element in the order of the structure's list, and are given only where an element's atoms differ by 0.05 e or more.", "A Bader charge is not an oxidation state: in a salt it's usually smaller, and in an alloy it also counts how the atoms share the space.", "Our own script averages the atoms' charges, and gives any maximum of the density on a bond between two like atoms of a non-metal or metalloid to those atoms.", "The values leave out spin–orbit coupling.", "The remaining notes are on the crystal's structure and ground state.", "Nd is calculated as trivalent, with its 4f electrons held in the core, so their moment and levels are left out. Its PAW file is pslibrary's, regenerated with an added f projector that was set by agreement with VASP.", "The gap in r²SCAN+rVV10 is typically 20 to 30% too narrow, by our tests.", "With spin–orbit coupling a gap in r²SCAN+rVV10 is usually too narrow, so it needn't be nearer the real one than the gap without.", "The ground state's values with spin–orbit coupling are our DFT code's without it, plus the changes that VASP finds in r²SCAN, since our DFT code can't add it with our PAW files that hold 4f electrons in the core."], "caution": "The crystal's structure or ground state is in some doubt; see the notes after the results.", "structure": {"cell": {"a": 4.34, "b": 15.773, "c": 11.267}, "sites": [["Cs", "4c", 0, 0.2567, 0.25], ["Nd", "4a", 0, 0, 0], ["Hg", "4c", 0, 0.5461, 0.25], ["Se", "4c", 0, 0.9381, 0.25], ["Se", "8f", 0, 0.3742, 0.5471]], "relaxed_in": "r²SCAN+rVV10", "starting_structure": "a measured one from the Crystallography Open Database"}, "values": {"mean_charges_e": {"Cs": 0.81, "Nd": 1.89, "Hg": 0.23, "Se": -0.98}, "charges_of_unlike_sites_e": {"Se1": -0.94, "Se2": -1.0}, "mean_basin_volumes_Å3": {"Cs": 37.8, "Nd": 19.7, "Hg": 24.6, "Se": 36.9}}, "ground_state": {"method": "r²SCAN+rVV10", "program": "our DFT code", "energy_above_hull_meV_per_atom": 0, "magnetic_order_without_4f_moments": "none"}, "notes_on_the_results": {"notes": ["The remaining notes are on the crystal's structure and ground state.", "The ground state's band edges weren't searched for again with spin–orbit coupling, so its gap with that may be too wide."]}, "run_times": {"this_property": ["Our DFT code, r²SCAN+rVV10 single point with Bader charges (12 atoms, 120 k-points): 48 s on 4 vCPUs (AMD EPYC)."]}}